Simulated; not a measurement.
{"fragment": "Ni(dmap)", "formula": "NiC5H12NO", "covered_by": "O*, 12 in the cell, or 10.4 a nm²", "abbreviations": {"dmap": "1-dimethylamino-2-propoxide, C5H12NO"}, "face": "NiSi(111)", "about": "Part of a network of reactions for the thermal atomic layer deposition of NiSi on itself. The slab was cut from the crystal at rev-vdW-DF2's lattice (a = 5.156, b = 3.364, c = 5.600 Å), and is 8.2 Å thick, with its lowest 57% of atoms held and Ni and Si outermost. In rev-vdW-DF2 it had the lowest surface energy, by only 1 to 3%, of 39 endings of 9 low-index faces that aren't polar, each in its smallest cell, at chemical potentials midway between those of the film's equilibria with its two neighbouring solids. In rev-vdW-DF2's tests of this slab with Cl, CO and an adatom, a finer k-mesh than the energies' moved an energy of adsorption by up to 0.01 eV (0.8%), a wider cell (where the site was the same) by 0.009 eV (0.7%), and more held layers by 0.03 eV (2.3%), where the percentages are of those energies' mean size.", "method": "Plane-wave PAW DFT in our DFT code. rev-vdW-DF2 made the structures and vibrations, from starts that learned potentials proposed, and r²SCAN+rVV10, optB88-vdW and RPBE are single points on those structures. optB88-vdW is close kin to rev-vdW-DF2, so their agreement shows little. RPBE has no dispersion, so it binds large fragments too weakly, to the slab and to each other. A star marks what is adsorbed. Energies are electronic, with no zero-point energy unless they say so. PET-MAD ran with D3 dispersion. The slab is Ni42Si48, with its lowest 51 atoms held, in a cell of 1.16 nm² by 27.5 Å, with a dipole correction. Its k-mesh is 2×2 shifted for structures and 3×3 shifted for energies, which are extrapolated from a Gaussian smearing of 0.2 eV. Each energy had a search for lower electronic states. rev-vdW-DF2's also tested for a magnet, and the other methods have spin only where it found one. In a bond or a structure the slab's atoms are marked (s) and the layer's (l), and z is from the slab's highest atom under the layer alone. Atoms count as bonded within 1.22 times the sum of their covalent radii plus 0.1 Å, and hollows of different stacking aren't told apart. Wavenumbers are with the slab held still, so by the reduced mass the stretch of a bond to one of its atoms is too low, by up to about half where that atom is much the lighter. The layer is held still too, so the stretch of a heavy atom's bond to one of its light atoms can be several times too low. The layer's copies are spectators, and whatever the equation names is added to them. Every structure has that same count, which stay whole on the slab but are arranged anew, and its energy is taken against the layer alone, as its own search arranged it, which needn't be the lowest way. What is added can squeeze the spectators into the rest of a small cell, which can cost more than on a wide face at this coverage. Only a metal atom that is added, bare or in a complex, may bond to spectators, and not if one of its ligands is their like. Any other bond to one counts as another species, and so as another step. Whether such a layer would form, or last at a process's temperature, isn't tested here.", "the_layer_alone_in_rev-vdW-DF2": {"copies_by_their_bonds": {"O to 2 Si": 9, "O to 2 Ni and 1 Si": 1, "O to 1 Ni and 2 Si": 1, "O to 1 Ni and 1 Si": 1}, "it_rebuilds_the_face": "It moves atoms of the slab by up to about 1.8 Å."}, "known_errors": ["Against 9 binding energies of H, O and small molecules on Ru, Rh and Ir, derived from measurements, the mean absolute error was 0.33 eV (29% of the mean size) in rev-vdW-DF2, 0.49 (43%) in r²SCAN+rVV10, 0.33 (29%) in optB88-vdW and 0.29 (25%) in RPBE. In rev-vdW-DF2, all of them were too strong. RPBE's error is mostly that of NH₃ and two alkanes, which it binds too weakly or not at all. In rev-vdW-DF2, 7 differences between them of over 0.2 eV (0.61 on average) were 25% off, and 100% had the right sign. So rev-vdW-DF2 missed our pass mark (0.2 eV and 25%, with differences under 50% off and 85% right in sign). Trends between faces are barely tested. No measured case had a halogen, a precursor or a large ligand, or was on Mo or a compound.", "In all 26 whole reactions that were checked against tabulated enthalpies (of metal halides, carbonyls and RuO₄), all four methods put the way from the gaseous precursor to the film too far uphill, by a mean 1.6 to 1.9 eV a molecule (47% to 57% of the mean size). Their spread doesn't show this error, and how it's shared among the steps is unknown.", "That check is of clean faces. Among spectators only two values were checked, water's binding among O on Ru and CO's barrier to burning among O on Rh (with 0.44 of a layer, against the measured 0.5), and the mean absolute error was 0.18 eV (20% of the mean size) in rev-vdW-DF2, 0.33 (37%) in r²SCAN+rVV10, 0.18 (21%) in optB88-vdW and 0.27 (30%) in RPBE. These are too few for a pass.", "A lower arrangement may exist. A fragment that is no step's reactant has seldom had such a start.", "Of 161 random states and tops on covered faces, a search twice as long from another seed found one lower by over 0.1 eV for 29 (18%), by 1.12 eV at most, and only a higher one for 25. It found one for 1 of the 2 that had none.", "In 14 random cases with no spin in the narrower cells, VASP's r²SCAN+rVV10 gave the saddles' heights over their two ends within 0.008 eV of this program's on average (1.0% of their mean size), and 0.04 eV at worst."], "search": "The learned potential PET-MAD relaxed 118 starts, and then 64 changes to the lowest. Some were set aside, as one of the slab's atoms left its site (1 start). Another learned potential relaxed the lowest again. DFT relaxed 3 of the proposed structures. The given state is from one that was taken from the path of a step.", "reaction": "Ni(solid) + 5 CH4(g) + H2O(g) + NH3(g) → Ni(dmap)* + 6.5 H2(g)", "its_energy_eV": {"clean": {"rev-vdW-DF2": 1.55, "r²SCAN+rVV10": 1.8, "optB88-vdW": 1.4, "RPBE": 3.9}}, "in_rev-vdW-DF2": {"bonded": "Ni to 2 Ni and 3 Si; O to 1 Si", "bonded_on_the_clean_face": "Ni to 2 Ni and 3 Si; O to 1 Si", "bonds_to_the_slab_Å": {"Ni1–Si(s)": [2.21, 2.26, 2.32], "Ni1–Ni(s)": [2.67, 2.76], "O8–Si(s)": [1.64]}, "own_bonds_Å": {"C2–C6": 1.52, "C6–O8": 1.43, "C6–C9": 1.54, "Ni1–N12": 2.1, "C9–N12": 1.5, "N12–C13": 1.49, "N12–C17": 1.49}, "bader_charge_e": -0.76, "bader_charges_e": {"Ni1": -0.16, "C2": 0.03, "C6": 0.51, "O8": -1.35, "C9": 0.27, "N12": -0.93, "C13": 0.29, "C17": 0.28}, "work_function_eV": {"the_layer_alone": 5.82, "with_it": 4.62}, "to_the_nearest_spectators_Å": ["H7–O(l) 2.23", "H19–O(l) 2.47", "O8–O(l) 2.57"], "structure_Å": "Ni1 0.00 0.00 0.26; C2 -0.12 2.96 3.88; H3 0.71 2.37 4.30; H4 -0.91 3.04 4.64; H5 0.26 3.97 3.65; C6 -0.68 2.32 2.62; H7 0.11 2.29 1.85; O8 -1.72 3.19 2.17; C9 -1.19 0.88 2.81; H10 -2.14 0.75 2.26; H11 -1.40 0.70 3.88; N12 -0.25 -0.18 2.34; C13 -0.89 -1.48 2.66; H14 -1.85 -1.57 2.13; H15 -1.06 -1.54 3.75; H16 -0.24 -2.31 2.35; C17 1.01 -0.12 3.12; H18 0.78 -0.17 4.20; H19 1.65 -0.97 2.85; H20 1.56 0.81 2.90; Ni(s) 1.22 0.81 -2.08; Si(s) -0.34 1.85 -0.91; Si(s) -1.43 -1.34 -0.98; Ni(s) -2.37 0.81 -0.68; Si(s) 2.25 0.15 0.12; Si(s) -2.71 3.22 0.86; O(l) 0.64 3.27 -0.09; O(l) 3.21 -0.98 0.94; O(l) -3.48 4.70 1.06"}, "doubts": ["Some of these results are doubtful; see the notes after them."], "notes_on_the_results": {"doubts": ["Ni(dmap)*, with the layer, moves an atom of the slab by about 1.94 Å, so it doesn't simply lie on the face as that was cut."]}, "run_times": ["a search for a fragment's layers with the learned potential PET-MAD (111 atoms): 2,216 s on 16 vCPUs (AMD EPYC).", "anneals by molecular dynamics, and relaxations with a learned potential, and not DFT (102 atoms): 138 s on one shared H100.", "relaxations with a learned potential, and not DFT, 2 runs (102 to 122 atoms): 2 to 3 s each on one shared H100.", "rev-vdW-DF2 relaxation of a slab in our DFT code, 8 runs (102 to 122 atoms): 75 to 417 s each on 16 vCPUs (AMD EPYC).", "rev-vdW-DF2 single point on a slab in our DFT code, with a search for lower electronic states, 6 runs (102 to 122 atoms): 38 to 453 s each on 16 vCPUs (AMD EPYC).", "a search for a fragment's poses with the learned potential PET-MAD (110 atoms): 758 s on 16 vCPUs (Intel Xeon).", "a search for a fragment's poses among spectators with the learned potential PET-MAD (122 atoms): 1,150 s on 16 vCPUs (AMD EPYC).", "r²SCAN+rVV10 single point on a slab in our DFT code, with a search for lower electronic states, 3 runs (102 to 122 atoms): 142 to 303 s each on 16 vCPUs (AMD EPYC, Intel Xeon).", "optB88-vdW single point on a slab in our DFT code, with a search for lower electronic states, 3 runs (102 to 122 atoms): 53 to 87 s each on 16 vCPUs (AMD EPYC).", "RPBE single point on a slab in our DFT code, with a search for lower electronic states, 3 runs (102 to 122 atoms): 51 to 215 s each on 16 vCPUs (AMD EPYC, Intel Xeon).", "rev-vdW-DF2 force constants of an adsorbate by finite differences in our DFT code, 4 runs (122 atoms): 521 to 848 s each on 16 vCPUs (AMD EPYC, Intel Xeon)."]}